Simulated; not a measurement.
{"formula": "BaSO4", "space_group": "P2_1/c", "property": "electric field gradients and quadrupole couplings", "method": {"name": "r²SCAN", "program": "dft", "known_error": "In our tests on 74 crystals, 83 quadrupole couplings of various elements lay typically 10% from the measured ones, and within 25% four times in five, though small ones can be far off."}, "notes": ["The gradients are for atoms at rest. Vzz is the tensor's principal value of largest size. A coupling is the size of eQVzz/h, for the isotope's tabulated quadrupole moment Q (Stone, IAEA, INDC(NDS)-0833, 2021). A site's number counts its element's sites in the structure's order.", "The remaining notes are on the crystal's structure and ground state.", "The gap in r²SCAN is typically 20 to 30% too narrow, by our tests."], "values": {"sites": {"Ba": {"Vzz_1e21_V_per_m2": 5.41, "asymmetry": 0.7, "isotope": "137Ba", "quadrupole_coupling_size_MHz": 30.9, "highest_NQR_line_MHz": 16.7}, "S": {"Vzz_1e21_V_per_m2": 0.71, "asymmetry": 0.37, "isotope": "33S", "quadrupole_coupling_size_MHz": 1.18, "highest_NQR_line_MHz": 0.605}, "O1": {"Vzz_1e21_V_per_m2": 13.4, "asymmetry": 0.05, "Vzz_axis": "towards a neighbouring S", "isotope": "17O", "quadrupole_coupling_size_MHz": 8.28, "highest_NQR_line_MHz": 2.48}, "O2": {"Vzz_1e21_V_per_m2": 13.4, "asymmetry": 0.08, "Vzz_axis": "towards a neighbouring S", "isotope": "17O", "quadrupole_coupling_size_MHz": 8.29, "highest_NQR_line_MHz": 2.48}, "O3": {"Vzz_1e21_V_per_m2": 13.3, "asymmetry": 0.06, "Vzz_axis": "towards a neighbouring S", "isotope": "17O", "quadrupole_coupling_size_MHz": 8.22, "highest_NQR_line_MHz": 2.46}, "O4": {"Vzz_1e21_V_per_m2": 13.2, "asymmetry": 0.09, "Vzz_axis": "towards a neighbouring S", "isotope": "17O", "quadrupole_coupling_size_MHz": 8.19, "highest_NQR_line_MHz": 2.45}}}, "measured": ["Measured on BaSO4 (Pnma): field gradient asymmetry 0.68 (for S, by solid-state NMR).", "Measured on BaSO4 (Pnma): quadrupole coupling 1.76 MHz (for S, for ³³S, by solid-state NMR)."], "structure": {"cell": {"a": 6.929, "b": 7.49, "c": 8.909, "beta": 127.6}, "sites": [["Ba", "4e", 0.1837, 0.166, 0.2824], ["S", "4e", 0.2951, 0.6729, 0.1885], ["O", "4e", 0.1184, 0.6765, 0.6239], ["O", "4e", 0.2116, 0.5243, 0.2447], ["O", "4e", 0.2991, 0.6226, 0.0294], ["O", "4e", 0.4567, 0.229, 0.151]], "relaxed_in": "r²SCAN", "starting_structure": "a calculated one from the Alexandria database"}, "ground_state": {"method": "r²SCAN", "program": "dft", "energy_above_hull_meV_per_atom": 22, "magnetic_order": "none"}, "notes_on_the_results": {"notes": ["By Löwdin's projections, O1's p orbital along the axis of Vzz holds 1.44 electrons, and the two across it 1.78 each on average; O2's p orbital along the axis of Vzz holds 1.44 electrons, and the two across it 1.78 each on average; O3's p orbital along the axis of Vzz holds 1.44 electrons, and the two across it 1.78 each on average. These counts move charge from anions to cations, so they compare only between sites with like neighbours, and to about 0.03 electron. In our tests such counts followed large changes of a gradient, but not always those of about 10%.", "The remaining notes are on the crystal's structure and ground state.", "The crystal lies 22 meV per atom above another structure of this formula, a measured one (COD 8107510) in space group Pnma."]}, "run_times": {"this_property": ["r²SCAN single point with electric field gradients (24 atoms, 120 k-points): 9 s on 16 vCPUs (AMD EPYC).", "r²SCAN single point (24 atoms, 120 k-points): 13 s on 16 vCPUs (AMD EPYC).", "Together these used 5.9 vCPU-minutes."]}}